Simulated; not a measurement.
{"material": "amorphous Ge₁₅Sb₁₁Te₄₆Se₂₈", "family": "selector and phase-change alloys", "design": {"base": "Te", "second": "Sb", "second_percent": 11, "third": "Se", "third_percent": 28, "fourth": "Ge", "fourth_percent": 15}, "nominal_atomic_percent": {"Ge": 15.0, "Sb": 11.0, "Se": 28.0, "Te": 46.0}, "method": "A learned potential (a NEP) cooled 6 melts of about 100 atoms (starting temperature 1200 K) at 0.7 K/ps, under 0.3 GPa, and another, PET-MAD, annealed them. r²SCAN+rVV10 then relaxed each glass's atoms and volume at 0 K. The melts were cooled under a load, which was chosen to bring six trial glasses near their measured densities. So fast a quench leaves more disorder than a real glass has, and the composition may really crystallise or unmix. VASP then calculated the cells in r²SCAN+rVV10 at one k-point, without spin. A cell counts as relaxed if no force is over 0.15 eV/Å. A learned potential proposes how the ions follow a strain or a field, and directions in which it slides are pinned. That can leave one cell's modulus a fifth too high. The moduli are Voigt's averages, an upper bound. Neighbours are counted within 0.4 Å of the sum of their covalent radii but not across four-membered rings, and their means are over the atoms. The mean bond length averages each kind of bond's median. The formation energy is from the elements' crystals and molecules, whose runs had their own cutoff and k-meshes, with no correction. The electrons' responses are plain r²SCAN's. The spectrum is of independent electrons on a finer mesh, with the empty bands raised by HSE06's shift. Tauc's line is fitted where α is 100,000 to 400,000 per cm. The index is at 1550 nm, from that spectrum alone. The index leaves out the defects' absorption, below the Tauc gap or under 0.25 eV in r²SCAN. A nearly gapless cell's index can be a fifth from the others'.", "check_against_measurements": {"summary": "Against measurements on chalcogenide films and glasses, this method's mean error, and its root-mean-square error in a change, were: density 3% low and 4% (32 cases, and 1 with no value); Young's modulus 14% low and 20% (32 cases); index 7% high and 11% (18 cases); dielectric constant κ 4% high and 24% (8 cases, and 2 with no value); Tauc gap 22% low and 29% (27 cases). Over amorphous materials of all sorts, they were 1% high and 2% for 50 bond lengths, and 1% high and 13% for 53 coordination numbers. Between like materials the Tauc gap did no better than predicting no change. There were too few cases to judge dielectric constant κ. No formation energy or thermal conductivity was compared.", "properties": {"density": {"bar": "met", "least_change_taken_as_resolved": "10%"}, "Young's modulus": {"bar": "missed, with an error in a change of 20%, against a bar of 13% and 44% for predicting no change", "least_change_taken_as_resolved": "22%"}, "refractive index": {"bar": "missed, with an error in a change of 11%, against a bar of 3.5% and 22% for predicting no change", "least_change_taken_as_resolved": "13%"}, "mean bond length": {"bar": "missed, with an error in a change of 2.7% among films, against a bar of 2% and 22% for predicting no change", "least_change_taken_as_resolved": "4%"}, "mean coordination number": {"bar": "missed, with an error in a change of 13% (15% among films), against a bar of 10% and 69% for predicting no change", "least_change_taken_as_resolved": "17%"}}, "failed": {"Tauc gap, between like materials": "an error in a change of 29%, against a bar of 9% and 24% for predicting no change"}}, "density_g_per_cm3": {"mean": 5.212, "standard_error": 0.02, "cells": 6}, "youngs_modulus_gpa": null, "refractive_index": {"mean": 3.729, "standard_error": 0.09, "cells": 4}, "static_dielectric_constant": {"mean": 23.923, "standard_error": 0.155, "cells": 2}, "tauc_gap_ev": {"mean": 0.859, "standard_error": 0.036, "cells": 4}, "mean_coordination": {"mean": 2.463, "standard_error": 0.012, "cells": 6}, "mean_bond_length_angstrom": {"mean": 2.632, "standard_error": 0.003, "cells": 6}, "formation_energy_ev_per_atom": {"mean": -0.047, "standard_error": 0.002, "cells": 6}, "reuss_lower_bound_on_youngs_modulus_gpa": null, "neighbours": {"Ge": {"Ge": {"number": 0.067, "median_distance_angstrom": 2.504}, "Se": {"number": 2.444, "median_distance_angstrom": 2.39}, "Te": {"number": 1.422, "median_distance_angstrom": 2.625}}, "Sb": {"Se": {"number": 1.318, "median_distance_angstrom": 2.635}, "Te": {"number": 1.788, "median_distance_angstrom": 2.874}}, "Se": {"Ge": {"number": 1.31, "median_distance_angstrom": 2.39}, "Sb": {"number": 0.518, "median_distance_angstrom": 2.635}, "Te": {"number": 0.155, "median_distance_angstrom": 2.573}}, "Te": {"Ge": {"number": 0.464, "median_distance_angstrom": 2.625}, "Sb": {"number": 0.428, "median_distance_angstrom": 2.874}, "Se": {"number": 0.094, "median_distance_angstrom": 2.573}, "Te": {"number": 1.13, "median_distance_angstrom": 2.809}}}, "spectrum": {"note": "Near and below the gap it includes the defect states that so fast a quench leaves. There one cell's transition can dominate, and so coarse a mesh can exaggerate it. Points that those lowest transitions dominate are left out.", "photon_energy_ev": [0.9, 1.4, 1.9, 2.4, 2.9, 3.4, 3.9], "epsilon_2": [1.024, 5.171, 9.548, 12.411, 13.531, 12.381, 10.513]}, "each_cells_hse06_gap_between_levels_at_gamma_ev": [1.157, 0.84, 0.864, 1.071], "hse06_shift_of_the_spectrum_ev": 0.375, "each_cells_refractive_index": [3.66, 3.902, 3.842, 3.501], "notes_on_the_results": {"why_null": "Values of youngs_modulus_gpa and reuss_lower_bound_on_youngs_modulus_gpa that aren't known to be sound are left out.", "remarks": ["Cell 1 gave no response to a field. Its electrons didn't converge along every axis, and its response is left out.", "Cell 4 gave no response to a field. Its Born charges missed their sum rule by over 0.1 e an atom, as a stalled run's can, and it is left out.", "HSE06's highest filled and lowest empty levels at Γ may be a defect's.", "HSE06's shift is how much further apart it puts the six levels on each side of the gap, on average, than r²SCAN does.", "Tauc's line is fitted to the cells' mean r²SCAN spectrum of independent electrons, raised by HSE06's shift, where α is 100,000 to 400,000 cm⁻¹.", "The cells that have a spectrum have a mean density of 5.202 g/cm³."]}, "run_times": ["melt and quench on a learned NEP in LAMMPS, and an anneal on PET-MAD-S 1.6, 6 runs (97 to 103 atoms): 808 to 1,004 s each on 4 vCPUs (AMD EPYC).", "r²SCAN+rVV10 relaxation in VASP, 6 runs (97 to 103 atoms): 776 to 1,820 s each on 16 vCPUs (AMD EPYC, Intel Xeon).", "r²SCAN response to a field in VASP, 4 runs (97 to 103 atoms): 3,823 to 5,895 s each on 16 vCPUs (AMD EPYC, Intel Xeon).", "r²SCAN+rVV10 force constants in VASP, 3 runs (97 to 103 atoms): 536 to 856 s each on 16 vCPUs (AMD EPYC, Intel Xeon).", "r²SCAN+rVV10 elastic constants in VASP, 6 runs (97 to 103 atoms): 846 to 1,676 s each on 16 vCPUs (AMD EPYC).", "HSE06 levels in VASP, 4 runs (97 to 103 atoms): 220 to 304 s each on 16 vCPUs (AMD EPYC, Intel Xeon).", "r²SCAN optical spectrum in VASP, 4 runs (97 to 103 atoms): 600 to 1,030 s each on 16 vCPUs (AMD EPYC, Intel Xeon)."]}